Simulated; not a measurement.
{"series": "Capture at the (+2/+1) level of defects on a site of C in 4H-SiC", "what_changes": "the atom that is put in", "about": "These values are gathered from the members' own records, and the series may have further members that aren't given here. A pair of members is compared in the methods that have both. The methods disagree on it if two put it in opposite orders, each by more than any stated margin, and it's otherwise too close to tell if one is within that margin. Signs are counted likewise. A percentage is null where the mean size is within the margin. Agreement between methods doesn't show that they're right.", "quantities": [{"quantity": "the level above the valence band, in eV", "methods_and_checks": ["DFT, in supercells of 120 to 224 sites, with the screened hybrid HSE06, r²SCAN with 1/ε∞ of exact exchange (DD-r²SCAN), the middle-range hybrid HISS and plain r²SCAN. Each has its own band edges and its own curves, along the line between the two charges' minima. A small v is a vacancy. HSE06's levels passed their lab check, missing 55 measured ones, mostly in Si, Ge and GaN, by 0.13 eV on average (10% of the gap), while HISS's and r²SCAN's failed it. HSE06's differences within a host missed by 0.14 eV, nearly their own mean size, its only three in oxides were about 0.4 eV too shallow, and no gate oxide or silicon nitride was checked."], "members": [{"member": "v_C", "note": "It lies on the quasi-cubic site of C. Its own record has further notes.", "DD-r²SCAN": 1.76, "HISS": 2.03, "r²SCAN": 1.22}, {"member": "O_C", "note": "It lies on the hexagonal site of C. Its own record has further notes.", "DD-r²SCAN": 2.22, "HISS": 2.45, "r²SCAN": 1.71}, {"member": "F_C", "note": "It lies on the quasi-cubic site of C. +2 is never the stable charge. Its own record has further notes.", "DD-r²SCAN": 1.18, "HISS": 1.34, "r²SCAN": 0.68}, {"member": "Al_C", "note": "It lies on the quasi-cubic site of C. Its own record has further notes. The search for starts, in HSE06 or r²SCAN, met a state well under its own lowest Al_C(+2), at this charge or another, in which the host had rearranged further or another defect had formed. That state wasn't taken as a start. The search for starts, in HSE06 or r²SCAN, met a state well under its own lowest Al_C(+1), at this charge or another, in which the host had rearranged further or another defect had formed. That state wasn't taken as a start.", "DD-r²SCAN": 1.12, "HISS": 1.25, "r²SCAN": 0.63}, {"member": "S_C", "note": "It lies on the hexagonal site of C.", "DD-r²SCAN": 2.68, "HISS": 2.99, "r²SCAN": 2.09}, {"member": "Cl_C", "note": "It lies on the hexagonal site of C. Its own record has further notes.", "DD-r²SCAN": 2.39, "HISS": 2.62}, {"member": "Se_C", "note": "It lies on the hexagonal site of C.", "DD-r²SCAN": 2.6, "HISS": 2.91, "r²SCAN": 2.01}]}, {"quantity": "the mean of the two charges' relaxation energies, in eV", "methods_and_checks": ["DFT, in supercells of 120 to 224 sites, with the screened hybrid HSE06, r²SCAN with 1/ε∞ of exact exchange (DD-r²SCAN), the middle-range hybrid HISS and plain r²SCAN. Each has its own band edges and its own curves, along the line between the two charges' minima. A small v is a vacancy. These missed their lab check: 20 in HSE06, mostly in GaN, were too large by 0.17 eV on average (53% of their mean), as an offset and not a factor, though changes within a host were good to 28%."], "members": [{"member": "v_C", "note": "It lies on the quasi-cubic site of C. Its own record has further notes.", "DD-r²SCAN": 0.59, "HISS": 0.64, "r²SCAN": 0.54}, {"member": "O_C", "note": "It lies on the hexagonal site of C. Its own record has further notes.", "DD-r²SCAN": 0.66, "HISS": 0.73, "r²SCAN": 0.53}, {"member": "F_C", "note": "It lies on the quasi-cubic site of C. +2 is never the stable charge. Its own record has further notes.", "DD-r²SCAN": 0.89, "HISS": 0.99, "r²SCAN": 0.81}, {"member": "Al_C", "note": "It lies on the quasi-cubic site of C. Its own record has further notes. HSE06's, DD-r²SCAN's, HISS's and r²SCAN's rest on an extended curve. In DD-r²SCAN and HISS Al_C(+2) changes its electronic state on the way to the valence band, probably as its remaining electron hops to the carrier's atom.", "HISS": 1.16, "r²SCAN": 0.82}, {"member": "S_C", "note": "It lies on the hexagonal site of C. HSE06's, DD-r²SCAN's, HISS's and r²SCAN's rest on an extended curve.", "DD-r²SCAN": 0.59, "HISS": 0.59}, {"member": "Cl_C", "note": "It lies on the hexagonal site of C. Its own record has further notes.", "DD-r²SCAN": 0.43, "HISS": 0.48, "r²SCAN": 0.33}, {"member": "Se_C", "note": "It lies on the hexagonal site of C. HSE06's, DD-r²SCAN's, HISS's and r²SCAN's rest on an extended curve.", "DD-r²SCAN": 0.6, "HISS": 0.6, "r²SCAN": 0.47}]}, {"quantity": "the classical barrier to capturing an electron, in eV, where the level is in the gap and the curves give one under 2.5", "methods_and_checks": ["DFT, in supercells of 120 to 224 sites, with the screened hybrid HSE06, r²SCAN with 1/ε∞ of exact exchange (DD-r²SCAN), the middle-range hybrid HISS and plain r²SCAN. Each has its own band edges and its own curves, along the line between the two charges' minima. A small v is a vacancy. These missed their lab check: half of 16 in HSE06 were 0.12 to 2.3 eV where the measured activation energy is under 0.09, so a high one doesn't show that the real capture is slow."], "members": [{"member": "v_C", "note": "It lies on the quasi-cubic site of C. Its own record has further notes. HSE06's, DD-r²SCAN's, HISS's and r²SCAN's rest on an extended curve."}, {"member": "O_C", "note": "It lies on the hexagonal site of C. Its own record has further notes. HSE06's is not found, as the level stops moving. In HSE06 the carrier moves to other atoms on the way to the conduction band, and the curves follow it."}, {"member": "F_C", "note": "It lies on the quasi-cubic site of C. +2 is never the stable charge. Its own record has further notes. HSE06's is not found, as the level stops moving."}, {"member": "Al_C", "note": "It lies on the quasi-cubic site of C. Its own record has further notes. HSE06's is 0.7 to 1.3, by where the extension begins. In HSE06 the range of the electron's barrier includes an extension from a point at which two orbitals seem to mix, which tends to be too high."}, {"member": "S_C", "note": "It lies on the hexagonal site of C. HSE06's, DD-r²SCAN's, HISS's and r²SCAN's rest on an extended curve.", "HISS": 0.09, "r²SCAN": 0.07}, {"member": "Cl_C", "note": "It lies on the hexagonal site of C. Its own record has further notes. HSE06's is not found, as the level stops moving."}, {"member": "Se_C", "note": "It lies on the hexagonal site of C. HSE06's is 0.0 to 0.1, by where the extension begins. DD-r²SCAN's, HISS's and r²SCAN's rest on an extended curve.", "r²SCAN": 0.09}]}, {"quantity": "the classical barrier to capturing a hole, in eV, where the level is in the gap and the curves give one under 2.5", "methods_and_checks": ["DFT, in supercells of 120 to 224 sites, with the screened hybrid HSE06, r²SCAN with 1/ε∞ of exact exchange (DD-r²SCAN), the middle-range hybrid HISS and plain r²SCAN. Each has its own band edges and its own curves, along the line between the two charges' minima. A small v is a vacancy. These missed their lab check: half of 16 in HSE06 were 0.12 to 2.3 eV where the measured activation energy is under 0.09, so a high one doesn't show that the real capture is slow."], "members": [{"member": "v_C", "note": "It lies on the quasi-cubic site of C. Its own record has further notes."}, {"member": "O_C", "note": "It lies on the hexagonal site of C. Its own record has further notes."}, {"member": "F_C", "note": "It lies on the quasi-cubic site of C. +2 is never the stable charge. Its own record has further notes. DD-r²SCAN's and HISS's rest on an extended curve.", "DD-r²SCAN": 0.0, "HISS": 0.01, "r²SCAN": 0.02}, {"member": "Al_C", "note": "It lies on the quasi-cubic site of C. Its own record has further notes. HSE06's, DD-r²SCAN's, HISS's and r²SCAN's rest on an extended curve. In DD-r²SCAN and HISS Al_C(+2) changes its electronic state on the way to the valence band, probably as its remaining electron hops to the carrier's atom.", "DD-r²SCAN": 0.0, "HISS": 0.0, "r²SCAN": 0.0}, {"member": "S_C", "note": "It lies on the hexagonal site of C."}, {"member": "Cl_C", "note": "It lies on the hexagonal site of C. Its own record has further notes."}, {"member": "Se_C", "note": "It lies on the hexagonal site of C."}]}]}